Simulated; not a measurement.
{"formula": "Cs2Na12S7", "space_group": "P-3", "property": "spin–orbit splittings at the band edges", "method": {"name": "r²SCAN with spin–orbit coupling", "program": "dft", "known_error": "In our tests on 11 semiconductors with no atom heavier than tellurium, r²SCAN's split-off energies were typically 5% under the measured ones (in Carrier and Wei, arXiv:cond-mat/0403409), while its gaps are usually too narrow, and its spin splittings have had only one test against measurement (Sakano et al., arXiv:1205.3005)."}, "notes": ["The bands, and so the gap, were made self-consistent with spin–orbit coupling, with no atom moved.", "The crystal has an inversion, which with time reversal keeps every level twofold, so no band's spins are split.", "The remaining notes are on the crystal's structure and ground state.", "The gap in r²SCAN is typically 20 to 30% too narrow, by our tests."], "structure": {"cell": {"a": 11.352, "c": 4.501}, "sites": [["Cs", "2d", "1/3", "2/3", 0.2468], ["Na", "6g", 0.0592, 0.4348, 0.7511], ["Na", "6g", 0.1159, 0.2499, 0.245], ["S", "1a", 0, 0, 0], ["S", "6g", 0.1041, 0.7031, 0.7435]], "relaxed_in": "r²SCAN", "starting_structure": "a calculated one from the Alexandria database"}, "values": {"r²SCAN_gap_without_the_coupling_eV": 2.49, "r²SCAN_gap_with_the_coupling_eV": 2.49, "valence_top_at": "Γ", "conduction_bottom_at": "Γ", "valence_spin_splitting_meV": 0, "valence_spin_splitting_coefficient_α_eV_Å": 0, "conduction_spin_splitting_meV": 0, "conduction_spin_splitting_coefficient_α_eV_Å": 0}, "ground_state": {"method": "r²SCAN", "program": "dft", "energy_above_hull_meV_per_atom": 27, "magnetic_order": "none"}, "notes_on_the_results": {"notes": ["Without the coupling, neither edge is a threefold level that lies clear of the other bands, so no split-off energy is given."]}, "run_times": {"this_property": ["r²SCAN+SOC single point with band energies (21 atoms, 20 k-points, with a search for the band edges over many further k-points): 12 s on 16 vCPUs (AMD EPYC)."]}}